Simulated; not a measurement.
{"series": "added HX (4.8 per nm², or 1 for each (1×1) cell of the unreconstructed face), on Si(110), with one H on each top Si atom", "what_changes": "the halogen X", "about": "These values are gathered from the members' own records, and the series may have further members that aren't given here. A pair of members is compared in the methods that have both. The methods disagree on it if two put it in opposite orders, each by more than any stated margin, and it's otherwise too close to tell if one is within that margin. Signs are counted likewise. A percentage is null where the mean size is within the margin. Agreement between methods doesn't show that they're right.", "quantities": [{"quantity": "the mean energy of HX(g) → HX(surface, split or whole), in eV", "methods_and_checks": ["r²SCAN+rVV10, on the lowest structures that a search on learned potentials and DFT's relaxations found. A mean or a change counts from the starting surface. RPBE, rev-vdW-DF2 and HSE06 are single points on the r²SCAN+rVV10 structures and lattice, and of those only rev-vdW-DF2 has dispersion. The cell keeps the untreated lattice, so a modified layer can be strained. Energies have no zero-point, thermal or spin–orbit terms, and none is a barrier. Against measurements, r²SCAN+rVV10 overbound atoms on metals by a mean 12% of their bonds (28% for halogens), where RPBE erred by 5%, and its shifts of levels were off by 38%. Both missed our marks. No binding energy was checked on a semiconductor."], "members": [{"member": "F", "note": "Back bonds broken in the cell: 6. Added atoms that lie beneath a neighbour: 0. Atoms other than H, N, O, S and halogens that lie over 1.2 Å from the starting places that they best match: 4 Si (up to 4.0 Å; 4 lifted by over 1.5 Å, and at most 2.2). Still whole: 0 of the 6 HF.", "r²SCAN+rVV10": -1.18, "RPBE": -0.83, "rev-vdW-DF2": -1.07, "HSE06": -0.97}, {"member": "Cl", "note": "Back bonds broken in the cell: 6. Added atoms that lie beneath a neighbour: 0. Atoms other than H, N, O, S and halogens that lie over 1.2 Å from the starting places that they best match: 4 Si (up to 4.1 Å; 4 lifted by over 1.5 Å, and at most 2.2). Still whole: 0 of the 6 HCl.", "r²SCAN+rVV10": -0.71, "RPBE": -0.31, "rev-vdW-DF2": -0.66, "HSE06": -0.49}], "agreement": {"margin": 0.03, "all methods": {"on_each_member's_sign": {"agree": 2, "disagree": 0}, "on_each_pair's_order": {"agree": 1, "disagree": 0}}, "RPBE against r²SCAN+rVV10": {"on_each_member's_sign": {"agree": 2, "disagree": 0}, "on_each_pair's_order": {"agree": 1, "disagree": 0}, "mean_difference": 0.375, "mean_absolute_difference_as_percent_of_the_mean_size": 39.7, "mean_absolute_difference_in_changes_between_members_as_percent_of_their_mean_size": 10.6}, "rev-vdW-DF2 against r²SCAN+rVV10": {"on_each_member's_sign": {"agree": 2, "disagree": 0}, "on_each_pair's_order": {"agree": 1, "disagree": 0}, "mean_difference": 0.08, "mean_absolute_difference_as_percent_of_the_mean_size": 8.5, "mean_absolute_difference_in_changes_between_members_as_percent_of_their_mean_size": 12.8}, "HSE06 against r²SCAN+rVV10": {"on_each_member's_sign": {"agree": 2, "disagree": 0}, "on_each_pair's_order": {"agree": 1, "disagree": 0}, "mean_difference": 0.215, "mean_absolute_difference_as_percent_of_the_mean_size": 22.8, "mean_absolute_difference_in_changes_between_members_as_percent_of_their_mean_size": 2.1}}}, {"quantity": "the rise of the vacuum level over the slab's inside, in eV", "methods_and_checks": ["r²SCAN+rVV10, on the lowest structures that a search on learned potentials and DFT's relaxations found. A mean or a change counts from the starting surface. RPBE, rev-vdW-DF2 and HSE06 are single points on the r²SCAN+rVV10 structures and lattice, and of those only rev-vdW-DF2 has dispersion. The cell keeps the untreated lattice, so a modified layer can be strained. Energies have no zero-point, thermal or spin–orbit terms, and none is a barrier. Against measurements, r²SCAN+rVV10 overbound atoms on metals by a mean 12% of their bonds (28% for halogens), where RPBE erred by 5%, and its shifts of levels were off by 38%. Both missed our marks. No binding energy was checked on a semiconductor. A rebuilt layer's shift of levels depends on the structure that its search ended in, which all the methods share. In 76 such layers a second search moved it by a mean 22% (0.24 eV) in r²SCAN+rVV10, and by up to 2 eV, with a change of sign. It moved 78 plain overlayers' shifts by a mean 4%, and seven of those by 0.05 to 0.5 eV."], "members": [{"member": "F", "r²SCAN+rVV10": 0.61, "RPBE": 0.6, "rev-vdW-DF2": 0.6, "HSE06": 0.66}, {"member": "Cl", "r²SCAN+rVV10": 0.81, "RPBE": 0.78, "rev-vdW-DF2": 0.79, "HSE06": 0.87}], "agreement": {"margin": 0.03, "all methods": {"on_each_member's_sign": {"agree": 2, "disagree": 0}, "on_each_pair's_order": {"agree": 1, "disagree": 0}}, "RPBE against r²SCAN+rVV10": {"on_each_member's_sign": {"agree": 2, "disagree": 0}, "on_each_pair's_order": {"agree": 1, "disagree": 0}, "mean_difference": -0.02, "mean_absolute_difference_as_percent_of_the_mean_size": 2.8, "mean_absolute_difference_in_changes_between_members_as_percent_of_their_mean_size": 10.0}, "rev-vdW-DF2 against r²SCAN+rVV10": {"on_each_member's_sign": {"agree": 2, "disagree": 0}, "on_each_pair's_order": {"agree": 1, "disagree": 0}, "mean_difference": -0.015, "mean_absolute_difference_as_percent_of_the_mean_size": 2.1, "mean_absolute_difference_in_changes_between_members_as_percent_of_their_mean_size": 5.0}, "HSE06 against r²SCAN+rVV10": {"on_each_member's_sign": {"agree": 2, "disagree": 0}, "on_each_pair's_order": {"agree": 1, "disagree": 0}, "mean_difference": 0.055, "mean_absolute_difference_as_percent_of_the_mean_size": 7.7, "mean_absolute_difference_in_changes_between_members_as_percent_of_their_mean_size": 5.0}}}, {"quantity": "the energy to take off SiX₂(g), in eV", "methods_and_checks": ["r²SCAN+rVV10. Each value is one local removal from the lowest structure that a search found, with ligands from within 5 Å. What stays behind was only relaxed, so a value is an upper bound, and can jump by several eV between members with the atom that was within reach and how well its hole heals. All the methods share those structures, so their agreement doesn't make such a jump a trend in etching. None has been checked against a measurement. RPBE, rev-vdW-DF2 and HSE06 are single points on the r²SCAN+rVV10 structures and lattice, and of those only rev-vdW-DF2 has dispersion. The cell keeps the untreated lattice, so a modified layer can be strained. Energies have no zero-point, thermal or spin–orbit terms, and none is a barrier."], "members": [{"member": "F", "note": "Bonds cut: 1 Si–Si and 1 Si–F. It had 2 of its 2 ligands already.", "r²SCAN+rVV10": 2.21, "RPBE": 1.36, "rev-vdW-DF2": 1.81, "HSE06": 1.8}, {"member": "Cl", "note": "Bonds cut: 1 Si–Si and 1 Si–H. It had 2 of its 2 ligands already.", "r²SCAN+rVV10": 1.96, "RPBE": 0.68, "rev-vdW-DF2": 1.64, "HSE06": 1.33}], "agreement": {"margin": 0.03, "all methods": {"on_each_member's_sign": {"agree": 2, "disagree": 0}, "on_each_pair's_order": {"agree": 1, "disagree": 0}}, "RPBE against r²SCAN+rVV10": {"on_each_member's_sign": {"agree": 2, "disagree": 0}, "on_each_pair's_order": {"agree": 1, "disagree": 0}, "mean_difference": -1.06, "mean_absolute_difference_as_percent_of_the_mean_size": 51.1, "mean_absolute_difference_in_changes_between_members_as_percent_of_their_mean_size": 172.0}, "rev-vdW-DF2 against r²SCAN+rVV10": {"on_each_member's_sign": {"agree": 2, "disagree": 0}, "on_each_pair's_order": {"agree": 1, "disagree": 0}, "mean_difference": -0.36, "mean_absolute_difference_as_percent_of_the_mean_size": 17.3, "mean_absolute_difference_in_changes_between_members_as_percent_of_their_mean_size": 32.0}, "HSE06 against r²SCAN+rVV10": {"on_each_member's_sign": {"agree": 2, "disagree": 0}, "on_each_pair's_order": {"agree": 1, "disagree": 0}, "mean_difference": -0.52, "mean_absolute_difference_as_percent_of_the_mean_size": 24.9, "mean_absolute_difference_in_changes_between_members_as_percent_of_their_mean_size": 88.0}}}, {"quantity": "the energy to take off SiX₄(g), in eV", "methods_and_checks": ["r²SCAN+rVV10. Each value is one local removal from the lowest structure that a search found, with ligands from within 5 Å. What stays behind was only relaxed, so a value is an upper bound, and can jump by several eV between members with the atom that was within reach and how well its hole heals. All the methods share those structures, so their agreement doesn't make such a jump a trend in etching. None has been checked against a measurement. RPBE, rev-vdW-DF2 and HSE06 are single points on the r²SCAN+rVV10 structures and lattice, and of those only rev-vdW-DF2 has dispersion. The cell keeps the untreated lattice, so a modified layer can be strained. Energies have no zero-point, thermal or spin–orbit terms, and none is a barrier."], "members": [{"member": "F", "note": "Bonds cut: 1 Si–Si and 1 Si–F. It had 3 of its 4 ligands, and took 1 from other atoms.", "r²SCAN+rVV10": 2.23, "RPBE": 1.62, "rev-vdW-DF2": 2.24, "HSE06": 1.97}, {"member": "Cl", "note": "Bonds cut: 1 Si–H, 1 Si–Si and 2 Si–Cl. It had 2 of its 4 ligands, and took 2 from other atoms.", "r²SCAN+rVV10": 2.28, "RPBE": 1.04, "rev-vdW-DF2": 2.12, "HSE06": 1.68}], "agreement": {"margin": 0.03, "all methods": {"on_each_member's_sign": {"agree": 2, "disagree": 0}, "on_each_pair's_order": {"agree": 0, "disagree": 1}}, "RPBE against r²SCAN+rVV10": {"on_each_member's_sign": {"agree": 2, "disagree": 0}, "on_each_pair's_order": {"agree": 0, "disagree": 1}, "mean_difference": -0.925, "mean_absolute_difference_as_percent_of_the_mean_size": 41.0, "mean_absolute_difference_in_changes_between_members_as_percent_of_their_mean_size": 1260.0}, "rev-vdW-DF2 against r²SCAN+rVV10": {"on_each_member's_sign": {"agree": 2, "disagree": 0}, "on_each_pair's_order": {"agree": 0, "disagree": 1}, "mean_difference": -0.075, "mean_absolute_difference_as_percent_of_the_mean_size": 3.8, "mean_absolute_difference_in_changes_between_members_as_percent_of_their_mean_size": 340.0}, "HSE06 against r²SCAN+rVV10": {"on_each_member's_sign": {"agree": 2, "disagree": 0}, "on_each_pair's_order": {"agree": 0, "disagree": 1}, "mean_difference": -0.43, "mean_absolute_difference_as_percent_of_the_mean_size": 19.1, "mean_absolute_difference_in_changes_between_members_as_percent_of_their_mean_size": 680.0}}}]}